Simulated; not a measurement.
{"formula": "Li2In2SiSe6", "space_group": "Cc", "property": "the gap in a hybrid made for molecules, with unscreened exchange at long range", "method": {"name": "a long-range corrected hybrid, starting from the crystal as relaxed in r²SCAN+rVV10", "program": "dft", "settings": {"hybrid": "CAM-B3LYP"}, "run_in": "CAM-B3LYP", "as_run": ["The DFT code calculated the crystal as relaxed in r²SCAN+rVV10, with no atom moved, in CAM-B3LYP, which has 19% exact exchange at short range and 65% at long range, with parameters fitted to molecules."], "in_general": "CAM-B3LYP (Yanai et al., 2004) and LC-ωPBE (Vydrov and Scuseria, 2006) lack a crystal's screening. Spin–orbit coupling and zero-point motion are left out. Allowing for those, in our tests CAM-B3LYP's gaps were 1 to 3 eV too wide in semiconductors and main-group oxides, and LC-ωPBE's 4 to 5, reaching 5 and 7 with partly filled d shells. CAM-B3LYP was within about 1 eV in alkali halides and alkaline-earth fluorides. The DFT code gives the levels and the moments. Our own scripts find the band edges, taking levels between the k-mesh's points from a like hybrid of shorter range."}, "notes": ["The DFT code calculated the crystal as relaxed in r²SCAN+rVV10, with no atom moved, in CAM-B3LYP, which has 19% exact exchange at short range and 65% at long range, with parameters fitted to molecules."], "values": {"band_gap_by_CAM-B3LYP_in_eV": 5.05}, "structure": {"cell": {"a": 12.67, "b": 7.368, "c": 12.614, "beta": 109.92}, "sites": [["Li", "4a", 0, 0.1016, 0], ["Li", "4a", 0.2102, 0.3007, 0.6654], ["In", "4a", 0.0222, 0.4035, 0.3127], ["In", "4a", 0.3441, 0.0674, 0.0095], ["Si", "4a", 0.2749, 0.2328, 0.2516], ["Se", "4a", 0.0178, 0.2544, 0.4978], ["Se", "4a", 0.1979, 0.2638, 0.0627], ["Se", "4a", 0.2044, 0.0191, 0.8029], ["Se", "4a", 0.2305, 0.4795, 0.335], ["Se", "4a", 0.3959, 0.2364, 0.6222], ["Se", "4a", 0.4635, 0.2485, 0.3021]], "relaxed_in": "r²SCAN+rVV10", "starting_structure": "a measured one from the Crystallography Open Database"}, "notes_on_the_results": {"notes": ["Band gap (CAM-B3LYP): 5.05 eV, direct, at Γ. r²SCAN+rVV10's own gap is 1.95 eV, and direct."]}, "run_times": {"this_calculation": ["CAM-B3LYP single point (22 atoms, 24 k-points): 3.2 min on 32 vCPUs (AMD EPYC).", "The DFT code, double-range-separated hybrid single point with band energies (22 atoms, 24 k-points, bands at 2 k-points): 2.5 min on 32 vCPUs (AMD EPYC).", "Together these used 3.0 vCPU-hours."]}}